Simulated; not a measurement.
{"formula": "AgHfVO5", "space_group": "C2/c", "property": "lattice thermal conductivity", "of": {"temperature_K": 300}, "method": {"name": "harmonic phonons by finite displacements in r²SCAN", "program": "Our DFT code for the forces and phonopy 4.13 for the interpolation, with our own scripts for the force constants and sums", "known_error": "In our tests of r²SCAN, 11 of 136 crystals with a measured structure had an imaginary mode, and in 7 crystals whose lowest mode was at 20i to 73i cm⁻¹, VASP's lay within 9 cm⁻¹ of it."}, "notes": ["The values leave out spin–orbit coupling.", "The remaining notes are on the crystal's structure and ground state.", "r²SCAN puts Cu's and Ag's filled d levels too high, so such a compound's gap is typically 0.8 to 1.5 eV too narrow, and can close."], "caution": "Some of these results are doubtful; see the notes after them.", "structure": {"cell": {"a": 7.378, "b": 8.883, "c": 7.685, "beta": 115.1}, "sites": [["Ag", "4e", 0, 0.3214, 0.25], ["Hf", "4a", 0, 0, 0], ["V", "4e", 0, 0.6659, 0.25], ["O", "4e", 0, 0.0713, 0.25], ["O", "8f", 0.0748, 0.2202, 0.6141], ["O", "8f", 0.1947, 0.4461, 0.8965]], "relaxed_in": "r²SCAN", "starting_structure": "a calculated one from the Alexandria database"}, "values": {"conductivity_W_per_m_K": null}, "ground_state": {"method": "r²SCAN", "program": "our DFT code", "energy_above_hull_meV_per_atom": 33, "magnetic_order": "none"}, "notes_on_the_results": {"notes": ["No conductivity was calculated, since the Boltzmann equation needs every phonon to be real.", "There are imaginary modes at 4 of the 6 wavevectors that were calculated. The lowest calculated mode is 48i cm⁻¹ at Γ. It has 67% of its kinetic energy on O, 21% on Ag and 12% on V. O moves furthest. So the crystal would distort at 0 K, unless zero-point motion prevents it. Heat can make such a structure stable, which harmonic phonons can't show."]}, "run_times": {"this_property": ["Our DFT code, r²SCAN single point (16 atoms, 128 k-points): 31 s on 4 vCPUs (Intel Xeon).", "Our DFT code, r²SCAN single point, 122 runs: from 8 s (16 atoms, 128 k-points) to 85 s (32 atoms, 64 k-points) on 16 vCPUs, summing to 83 min.", "Our DFT code, r²SCAN DFPT permittivity and Born charges with their ground state (16 atoms, 84 k-points, further k-points of its own for the field's response): 26 s on 16 vCPUs (Intel Xeon).", "phonopy, phonon spectrum and thermal properties from given force constants (16 atoms): 14 s on 4 vCPUs (Intel Xeon).", "phonopy, phonon density of states from given force constants (16 atoms): 5 s on 4 vCPUs (Intel Xeon).", "Together these used 22 vCPU-hours."]}}